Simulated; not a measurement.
{"formula": "AlAsS3", "space_group": "C2/m", "property": "orbital make-up of the electronic states", "method": {"name": "r²SCAN+rVV10, with Löwdin's projections of the states", "program": "our DFT code", "known_error": "In our tests on 61 crystals, our DFT code and VASP agreed within 0.05 eV on a centre and 1 point on a share nine times in ten, but another choice of orbitals often changes a share by 10 to 60% of itself, and typically moves a centre by 0.1 eV, or by 0.3 for an early metal's d and 0.7 for a metal's p."}, "notes": ["Our DFT code projects the states on free atoms' orbitals, made orthogonal by Löwdin's method, and our own script averages over energy, so counts and shares are approximate.", "A shell's centre is the mean energy of the middle 80% of its filled states, over all its element's atoms, and its marks are the means around their 10% and 90% points. Its count includes its share of the bonds, so a formally empty shell has one too.", "Energies are from the valence-band top, and states are counted down to −17 eV. A shell may have gaps between its marks, so its centre is a mean and needn't be a level. Weight in a distant band can pull a mark far out, and the centre too.", "The shares of the highest filled and the lowest empty state are means over any states that are degenerate with them. Those within 0.3 eV can differ, since a flatter band nearby can outweigh that state.", "The rest of the states lies in shells that aren't named, such as most elements' outer s, or in no orbital, as between the atoms.", "The remaining notes are on the crystal's structure and ground state.", "The gap in r²SCAN+rVV10 is typically 20 to 30% too narrow, by our tests."], "caution": "The crystal's structure or ground state is in some doubt; see the notes after the results.", "structure": {"cell": {"a": 13.34, "b": 3.404, "c": 11.91, "beta": 126.68}, "sites": [["Al", "4i", 0.2398, 0, 0.3827], ["As", "4i", 0.2907, 0, 0.8881], ["S", "4i", 0.1245, 0, 0.4722], ["S", "4i", 0.3471, 0, 0.2534], ["S", "4i", 0.397, 0, 0.7976]], "relaxed_in": "r²SCAN+rVV10", "starting_structure": "a calculated one from the Alexandria database"}, "values": {"filled_shells": {"Al 3p": {"electrons_per_atom": 1.7, "centre_eV": null, "lower_mark_eV": null, "upper_mark_eV": -1.5}, "As 4s": {"electrons_per_atom": 1.8, "centre_eV": -10.62, "lower_mark_eV": -15.5, "upper_mark_eV": -3.5}, "As 4p": {"electrons_per_atom": 2.8, "centre_eV": null, "lower_mark_eV": null, "upper_mark_eV": -1.6}, "S 3p": {"electrons_per_atom": 4.5, "centre_eV": -2.65, "lower_mark_eV": -5.8, "upper_mark_eV": -0.6}}, "shares_within_0.3_eV_of_the_valence_band_top_percent": {"S 3p": 88, "As 4p": 5, "Al 3p": 4, "As 4s": 1, "the rest": 3}, "shares_within_0.3_eV_of_the_conduction_band_bottom_percent": {"As 4p": 40, "S 3p": 29, "As 4s": 8, "Al 3p": 1, "the rest": 21}, "shares_of_the_highest_filled_state_percent": {"S 3p": 91, "As 4p": 4, "As 4s": 1, "Al 3p": 1, "the rest": 3}, "shares_of_the_lowest_empty_state_percent": {"As 4p": 44, "S 3p": 26, "As 4s": 7, "Al 3p": 1, "the rest": 22}}, "ground_state": {"method": "r²SCAN+rVV10", "program": "our DFT code", "energy_above_hull_meV_per_atom": 50, "magnetic_order": "none"}, "notes_on_the_results": {"notes": ["Part of Al 3p lies far down, among the s bands, which pull its lower mark down to −13.8 eV, and can pull its centre too, which comes out at −6.76 eV, so neither is given as a value.", "Part of As 4p lies far down, among the s bands, which pull its lower mark down to −12.0 eV, and can pull its centre too, which comes out at −4.54 eV, so neither is given as a value.", "The remaining notes are on the crystal's structure and ground state.", "The crystal's relaxation moved far from the starting structure."]}, "run_times": {"this_property": ["Our DFT code, r²SCAN+rVV10 single point with density of states (10 atoms, 8×8×8 k-mesh, 17×17×17 k-mesh for the density of states): 67 s on 16 vCPUs (AMD EPYC)."]}}